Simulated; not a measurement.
{"formula": "Rb3TlPu3Se8", "space_group": "R-3m", "property": "orbital make-up of the electronic states", "method": {"name": "r²SCAN+rVV10, with Löwdin's projections of the states", "program": "our DFT code", "known_error": "In our tests on 61 crystals, our DFT code and VASP agreed within 0.05 eV on a centre and 1 point on a share nine times in ten, but another choice of orbitals often changes a share by 10 to 60% of itself, and typically moves a centre by 0.1 eV, or by 0.3 for an early metal's d and 0.7 for a metal's p."}, "notes": ["Our DFT code projects the states on free atoms' orbitals, made orthogonal by Löwdin's method, and our own script averages over energy, so counts and shares are approximate.", "A shell's centre is the mean energy of the middle 80% of its filled states, over all its element's atoms, and its marks are the means around their 10% and 90% points. Its count includes its share of the bonds, so a formally empty shell has one too.", "Energies are from the Fermi level, and states are counted down to −12 eV, or −17 for Rb 4p, Tl 6s, Tl 6p, Pu 6d and Se 4p. A shell may have gaps between its marks, so its centre is a mean and needn't be a level. Weight in a distant band can pull a mark far out, and the centre too.", "In reality the 5f states of Pu are much changed by spin–orbit coupling and by correlation, which are left out, so their figures are only a rough guide.", "Densities of states are of both spins, and are converged to about 5%, except beside narrow peaks and in dips. Those at the Fermi level are averaged over about 0.1 eV, so beside a steep edge they take in its tail.", "The empty d shell of Rb isn't projected on, though those of Ca, Sr and Ba are. So the other atoms' figures take in part of that weight, and can read up to about a fifth higher than they would beside one of those three.", "The rest of the states lies in shells that aren't named, such as most elements' outer s, or in no orbital, as between the atoms. Most metals' empty p shells aren't projected on, so their neighbours' counts and shares take in part of that weight.", "The d shell of Pu is wide enough to take in part of the neighbours' states, so its weight in the filled states and at the Fermi level can be too high.", "These states are calculated without spin–orbit coupling, which would split Rb 4p, Se 4p and Tl 6p.", "The remaining notes are on the crystal's structure and ground state.", "A partly filled 5f shell has several states in r²SCAN, and a calculation can end in one that is up to 0.1 eV per atom above the lowest, with another gap and another ranking of the magnetic orders.", "r²SCAN puts the filled 5f levels of plutonium too high and the empty ones too low, which can close a gap, and then makes its magnetic order unreliable.", "r²SCAN+rVV10 can give a metal moments that are too large, or that the real one lacks, and can choose the wrong order."], "caution": "The crystal's structure or ground state is in some doubt; see the notes after the results.", "structure": {"cell": {"a": 8.438, "c": 23.848}, "sites": [["Rb", "9d", 0.5, 0, 0.5], ["Tl", "3a", 0, 0, 0], ["Pu", "9e", 0.5, 0, 0], ["Se", "6c", 0, 0, 0.2668], ["Se", "18h", 0.1644, 0.8356, 0.6016]], "relaxed_in": "r²SCAN+rVV10", "starting_structure": "a calculated one from the Alexandria database"}, "values": {"filled_shells": {"Rb 4p": {"electrons_per_atom": 6.0, "centre_eV": -11.26, "lower_mark_eV": -11.6, "upper_mark_eV": -11.0}, "Tl 6s": {"electrons_per_atom": 1.3, "centre_eV": -5.95, "lower_mark_eV": -8.7, "upper_mark_eV": -2.7}, "Tl 6p": {"electrons_per_atom": 1.4, "centre_eV": null, "lower_mark_eV": null, "upper_mark_eV": -2.0}, "Pu 6d": {"electrons_per_atom": 2.1, "centre_eV": null, "lower_mark_eV": null, "upper_mark_eV": -1.7}, "Pu 5f": {"electrons_per_atom": 5.1, "centre_eV": -1.27, "lower_mark_eV": -2.2, "upper_mark_eV": -0.3}, "Se 4p": {"electrons_per_atom": 4.6, "centre_eV": -2.25, "lower_mark_eV": -3.5, "upper_mark_eV": -1.1}}, "states_at_the_fermi_level_per_eV_per_atom": 0.64, "mean_states_per_eV_per_atom_in_ranges_from_the_fermi_level": {"−1.5 to 0 eV": 0.89, "−0.3 to 0 eV": 0.42, "0 to 0.3 eV": 0.35, "0 to 1.5 eV": 0.4}, "shares_at_the_fermi_level_percent": {"Pu 5f": 89, "Se 4p": 5, "Pu 6d": 3, "Tl 6s": 2, "the rest": 1}, "states_at_the_fermi_level_per_eV_per_atom_of_its_element": {"Tl 6s": 0.23, "Tl 6p": 0.01, "Pu 6d": 0.084, "Pu 5f": 2.83, "Se 4p": 0.061}}, "ground_state": {"method": "r²SCAN+rVV10", "program": "our DFT code", "energy_above_hull_meV_per_atom": 54, "magnetic_order": "ferromagnetic", "kind_of_order_is_decided_in_this_method": false}, "notes_on_the_results": {"notes": ["Part of Tl 6p lies far down, among the s bands, which pull its lower mark down to −12.4 eV, and can pull its centre too, which comes out at −4.98 eV, so neither is given as a value.", "Part of Pu 6d lies far down, among the s bands, which pull its lower mark down to −12.6 eV, and can pull its centre too, which comes out at −4.38 eV, so neither is given as a value.", "Within 1.5 eV of the Fermi level the density of states, per eV and atom and averaged over about 0.1 eV, is highest (1.78) at −1.20 eV. It stays above half of that from −2.73 to −0.83 eV, which reaches beyond those 1.5 eV. Within 1.5 eV of the Fermi level it is lowest (0.000) at +1.40 eV.", "The remaining notes are on the crystal's structure and ground state.", "The ground state's moments on plutonium are the spins alone, without the orbital moments that spin–orbit coupling brings. The real moments on plutonium, and their order, may be quite different, or they may vanish.", "The magnetic order is undecided, since the lowest states are too close to rank with confidence.", "Spin–orbit coupling takes the ground state's density of states at the Fermi level from 0.64 to 0.84 per eV per atom. So large a change may come from a sharp peak, and is then unreliable."]}, "run_times": {"this_property": ["Our DFT code, r²SCAN+rVV10 single point with density of states (15 atoms, 5×5×5 k-mesh, 10×10×10 k-mesh for the density of states, spin-polarised): 3.2 min on 16 vCPUs (Intel Xeon)."]}}